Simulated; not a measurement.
{"formula": "Sr6As2PI3", "space_group": "C2/m", "property": "Bader charges", "method": {"name": "r²SCAN+rVV10, with Bader's analysis of the density", "program": "our DFT code", "known_error": "In our tests on over 100 crystals, our DFT code's and VASP's mean charges of an element differed by 0.01 e in the median, and by about 0.3 e at most, in perchlorates, where our DFT code's match a calculation with all the electrons."}, "notes": ["A Bader charge is not an oxidation state: in a salt it's usually smaller, and in an alloy it also counts how the atoms share the space.", "Our own script averages the atoms' charges, and gives any maximum of the density on a bond between two like atoms of a non-metal or metalloid to those atoms.", "The values leave out spin–orbit coupling.", "The remaining notes are on the crystal's structure and ground state.", "The gap in r²SCAN+rVV10 is typically 20 to 30% too narrow, by our tests."], "values": {"mean_charges_e": {"Sr": 1.45, "As": -2.02, "P": -2.05, "I": -0.86}, "mean_basin_volumes_Å3": {"Sr": 21.0, "As": 46.4, "P": 43.8, "I": 52.5}}, "structure": {"cell": {"a": 7.9, "b": 13.683, "c": 8.2, "beta": 108.73}, "sites": [["Sr", "4i", 0.2626, 0, 0.8014], ["Sr", "8j", 0.2306, 0.1644, 0.1985], ["As", "4g", 0, 0.3333, 0], ["P", "2a", 0, 0, 0], ["I", "2d", 0, 0.5, 0.5], ["I", "4h", 0, 0.1671, 0.5]], "relaxed_in": "r²SCAN+rVV10", "starting_structure": "a calculated one from the Alexandria database"}, "ground_state": {"method": "r²SCAN+rVV10", "program": "our DFT code", "energy_above_hull_meV_per_atom": 0, "magnetic_order": "none"}, "run_times": {"this_property": ["Our DFT code, r²SCAN+rVV10 single point with Bader charges (12 atoms, 100 k-points): 18 s on 16 vCPUs (Intel Xeon)."]}}